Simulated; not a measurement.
{"molecule": "SiMe2(OEt)", "what": "The cross section and rate for the ionisation of ethoxodimethylsilicon by electrons, with its polarisability, in the gas", "formula": "C4H11OSi", "ligands": {"Me": "methyl", "OEt": "ethoxo"}, "about": "Each species is calculated as one molecule in vacuum, in its lowest form found. Molecules are chosen to fill series, and some have never been made.", "series": ["The ions of MMe2(OEt), in the gas", "The ions of Si(OEt)X2, in the gas", "The ions of SiMe2X, in the gas", "The ions of SiMeₙ(OEt), in the gas", "The ions of SiMe₃₋ₙ(OEt)ₙ, in the gas", "The ions of SiMe2(OEt)ₙ, in the gas"], "method": {"structure": "The lowest form found of the neutral, a doublet, from starts that the learned potential OrbMol-v2 proposed. It was relaxed in ωB97X-D3(BJ), in PySCF.", "cross_section": "The binary-encounter-Bethe (BEB) model of Kim and Rudd (Phys. Rev. A 50, 3954), a formula with no fitted constant, on the binding and kinetic energies of Hartree–Fock orbitals from PySCF 2.15.1. Those are in def2-TZVP. The level with the largest share (97%) of the orbital that ωB97X-D3(BJ)'s ion lacks is moved to ωB97M-V's vertical ionisation energy, as is any that lies above that, and the others keep Hartree–Fock's energies, which are often too deep. The rates depend strongly on those levels, so they're rougher than the peak. It's the total over all the ions that a collision gives, but leaves out excitation followed by autoionisation. Orbitals of like energies are listed together. Atoms beyond Ne have that basis uncontracted, and SBKJC core potentials, after Huo and Kim (Chem. Phys. Lett. 319, 576). Ionisation from those cores is left out.", "on_G₀W₀'s_levels": "The same sum, on ωB97X-D3(BJ)'s orbitals in that basis, with their binding energies from PySCF's G₀W₀ (density-fitted, by analytic continuation), and with no level moved. Each estimates a band of the photoelectron spectrum, without spin–orbit coupling, though beyond about 20 eV a real band often breaks up into satellites. Levels that DFT puts deeper than 40 eV only keep DFT's energies, and are marked so. A level's make-up is Löwdin's, in the free atoms' orbitals. Each spin has levels of its own, which only roughly stand for the ion's multiplets.", "dipole_and_polarisability": "ωB97M-V without its VV10 term, in PySCF, with all electrons in x2c-TZVPPall and diffuse functions. The polarisability is the electronic part alone, from the dipole in small static fields."}, "checks_against_measurements": ["On 13 measured peak cross sections of main-group molecules (etchants, CO2 and halides of Si, Ga, Ge and Sn), BEB on Hartree–Fock's levels is off by a mean of 1.54 Å² (20.6%), and it misses the limits that were set beforehand (20% in values, 50% in their differences, and 85% of those with the right sign). Its mean signed error is -9.8%, and its largest is 3.71 Å². Its differences between related molecules are 38% off, and 10 of the 11 that are clearly not zero have the right sign. On those 13, BEB on G₀W₀'s levels is off by 22.7%, and misses the limits too. On 7 more (alcohols, oxides of nitrogen and C2H2), which are too few to judge, the two are off by 12.5% and 20.6%, or 16.1% and 19.5% with a rough value for SiMe4.", "The rates, and the cross sections away from the peak, aren't checked.", "On 240 measured photoelectron bands up to 20 eV, of 50 small closed-shell molecules with no metal (matched in order), G₀W₀ is off by a mean of 0.24 eV (1.6%) and at most 1.0 eV, which passes the limit of 3% that was set beforehand. On 58 measured first bands of closed shells, many with heavy atoms, G₀W₀ is off by a mean of 0.15 eV (1.3%) and at most 0.5 eV, which passes the limit of 3% that was set beforehand. Radicals' aren't checked.", "On 16 measured polarisabilities (of hydrides, halides, three metallocenes and OsO4), ωB97M-V is off by a mean of 0.31 Å³ (3.6%), which passes the limit of 6% that was set beforehand, as do its trends. It had no case like this one, so this counts as unchecked."], "vertical_ionisation_energy_eV": {"ωB97M-V": 7.0, "PBE0-D3(BJ)": 7.17, "r²SCAN-D4": 7.17, "B2GP-PLYP-D3(BJ)": 7.1, "CCSD(T)": 7.15}, "Hartree–Fock_orbitals_[binding_eV,kinetic_eV,electrons]": [[8.2, 22.9, 1, "moved to the ionisation energy"], [11.4, 35.4, 1], [11.7, 37.2, 1], [12.1, 44.0, 1], [12.4, 39.4, 1], [12.7, 43.5, 2], [14.0, 32.1, 2], [14.3, 33.9, 2], [14.7, 27.1, 5], [15.1, 25.4, 2], [15.4, 24.4, 2], [15.8, 28.7, 1], [15.9, 41.8, 1], [16.0, 36.8, 1], [17.6, 30.2, 2], [18.9, 37.5, 2], [22.7, 38.7, 2], [25.1, 33.0, 2], [25.8, 30.9, 2], [27.5, 38.4, 2], [36.5, 68.2, 2], [305.5, 435.9, 8], [558.9, 794.4, 2]], "BEB_cross_section_Å²": {"8 eV": 0.193, "10 eV": 0.57, "12 eV": 0.918, "15 eV": 2.0, "20 eV": 5.43, "30 eV": 10.6, "50 eV": 14.9, "70 eV": 15.8, "100 eV": 15.4, "200 eV": 12.2, "500 eV": 7.13, "1000 eV": 4.32}, "its_peak": {"eV": 74, "Å²": 15.8}, "BEB_rate_coefficient_for_Maxwellian_electrons_m³_per_s": {"kT = 2 eV": {"value": 6.8e-16, "with_the_methods'_highest_and_lowest_ionisation_energies": [6.1e-16, 6.8e-16]}, "kT = 3 eV": {"value": 3.8e-15, "with_the_methods'_highest_and_lowest_ionisation_energies": [3.6e-15, 3.8e-15]}, "kT = 5 eV": {"value": 2.1e-14, "with_the_methods'_highest_and_lowest_ionisation_energies": [2.1e-14, 2.1e-14]}, "kT = 10 eV": {"value": 1.1e-13, "with_the_methods'_highest_and_lowest_ionisation_energies": [1.1e-13, 1.1e-13]}}, "on_G₀W₀'s_levels": {"G₀W₀_levels_[binding_eV,kinetic_eV,electrons,make-up]": [[7.5, 24.6, 1, "52% Si 3p"], [10.5, 45.6, 1, "43% O 2p, 35% C 2p"], [10.7, 46.1, 1, "42% O 2p, 35% C 2p"], [11.0, 43.7, 1, "41% O 2p, 31% C 2p"], [11.3, 41.8, 1, "35% O 2p, 33% C 2p"], [11.7, 41.2, 2, "48% C 2p, 28% O 2p"], [13.3, 33.3, 3, "49% C 2p, 32% H 1s"], [13.5, 33.8, 1, "48% C 2p, 32% H 1s"], [13.8, 30.0, 2, "58% C 2p, 34% H 1s"], [14.0, 26.5, 3, "59% C 2p, 36% H 1s"], [14.4, 25.9, 3, "58% C 2p, 33% H 1s"], [14.6, 36.6, 2, "54% C 2p, 24% O 2p"], [14.7, 26.1, 2, "54% C 2p, 20% H 1s"], [16.2, 28.6, 2, "56% C 2p, 24% H 1s"], [17.3, 36.9, 2, "36% O 2p, 34% C 2p"], [20.5, 40.1, 2, "33% C 2s, 31% H 1s"], [22.2, 33.9, 2, "52% C 2s, 37% H 1s"], [22.7, 31.8, 2, "50% C 2s, 34% H 1s"], [24.2, 39.4, 2, "51% C 2s, 25% H 1s"], [30.8, 68.1, 2, "64% O 2s"], [279.6, 435.5, 8, "99% C 1s", "DFT's"], [522.6, 793.8, 2, "100% O 1s", "DFT's"]], "BEB_cross_section_Å²": {"8 eV": 0.0813, "10 eV": 0.399, "12 eV": 0.895, "15 eV": 2.46, "20 eV": 6.45, "30 eV": 12.2, "50 eV": 16.7, "70 eV": 17.6, "100 eV": 17.0, "200 eV": 13.4, "500 eV": 7.78, "1000 eV": 4.69}, "its_peak": {"eV": 72, "Å²": 17.6}, "BEB_rate_coefficient_for_Maxwellian_electrons_m³_per_s": {"kT = 2 eV": 6e-16, "kT = 3 eV": 4e-15, "kT = 5 eV": 2.4e-14, "kT = 10 eV": 1.2e-13}, "agreement": "Its first level, at 7.47 eV, is 7% above ωB97M-V's vertical ionisation energy. Its peak is 11% above that on Hartree–Fock's levels, and its rate at kT = 3 eV is 4% above theirs."}, "in_ωB97M-V": {"dipole_moment_D": 1.0, "mean_polarisability_Å³": 13.2}, "atoms_in_ωB97X-D3(BJ)_Å": "Si 0.000 0.000 0.000; C -1.759 0.320 -0.549; H -2.110 1.283 -0.139; H -1.825 0.365 -1.648; H -2.436 -0.471 -0.194; C 1.149 1.376 -0.570; H 1.127 1.459 -1.668; H 0.823 2.341 -0.144; H 2.192 1.198 -0.267; C 0.670 -0.246 3.935; C 1.096 -0.105 2.485; O -0.056 -0.055 1.656; H 0.040 0.605 4.235; H 0.090 -1.170 4.077; H 1.551 -0.279 4.595; H 1.694 0.816 2.350; H 1.737 -0.956 2.189", "run_times": ["ωB97X-D3(BJ) relaxations of a neutral species, with its vibrations, and its single points in four functionals and with spin–orbit coupling, and its ions at that structure, its Hartree–Fock orbitals and its dipole in small fields, in PySCF (17 atoms): 590 s on 8 vCPUs (AMD EPYC).", "ωB97X-D3(BJ) single points of a neutral and its cation, with the neutral's Hartree–Fock orbitals and G0W0 levels, in PySCF (17 atoms): 94 s on 4 vCPUs (AMD EPYC)."]}